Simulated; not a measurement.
{"formula": "CaUS3", "space_group": "Pnma", "property": "effective masses", "method": {"name": "r²SCAN without spin–orbit coupling or phonons, as the bare bands' conductivity masses, averaged over each edge's carriers at 300 K", "program": "The DFT code and BoltzTraP2 26.3.1"}, "notes": ["A carrier's mass is the harmonic mean over directions.", "The distance to the next band is the least at one k-point, among the states within 0.1 eV of the edge.", "A density-of-states mass is that of one band with both spins which would hold as many carriers.", "The moments are held in their order, which a real crystal may have lost at 300 K. Another order, even of nearly the same energy, can halve or double a heavy mass.", "Values are capped at 50 mₑ. A heavier mass is only rough, and the interpolation's noise can make it far too light.", "In reality an actinide's 5f bands are much changed by spin–orbit coupling and by correlation, which are left out, so the figures for any edge that is made of them are only a rough guide.", "Coordinates of k are in the reciprocal axes of the conventional cell.", "The remaining notes are on the crystal's structure and ground state.", "A partly filled 5f shell has several states in r²SCAN, and a calculation can end in one that is up to 0.1 eV per atom above the lowest, with another gap and another ranking of the magnetic orders.", "The ground state's moments on uranium are the spins alone, without the orbital moments that spin–orbit coupling brings. The real moments on uranium, and their order, may be quite different, or they may vanish.", "r²SCAN puts the filled 5f levels of uranium too high and the empty ones too low, so the real gap may be much wider than r²SCAN's.", "The ground state's two gaps alone don't show whether spin–orbit coupling has inverted the bands.", "r²SCAN can choose the wrong magnetic order, or give one to a crystal that really has none."], "caution": "Some of these results are doubtful; see the notes after them.", "structure": {"cell": {"a": 7.486, "b": 4.022, "c": 15.254}, "sites": [["Ca", "4c", 0.1029, 0.25, 0.2172], ["U", "4c", 0.2583, 0.25, 0.9598], ["S", "4c", 0.0161, 0.25, 0.4064], ["S", "4c", 0.1749, 0.25, 0.7855], ["S", "4c", 0.3728, 0.25, 0.5633]], "relaxed_in": "r²SCAN", "starting_structure": "a calculated one from the Alexandria database"}, "values": {"electron_mass_mₑ": 6.1, "electron_masses_by_direction_mₑ": {"along b": 2.9, "along a": 6.9, "along c": "over 50"}, "electron_density_of_states_mass_mₑ": 4.7, "effective_density_of_conduction_states_at_300_K_per_cm3": 2.6e+20, "conduction_bottom_at": "near k = (0.5, 0.32, 0)", "distance_to_the_next_conduction_band_of_its_spin_eV": 0.0, "distance_to_the_conduction_bottom_of_the_other_spin_eV": 0.12, "hole_mass_mₑ": 3.9, "hole_masses_by_direction_mₑ": {"along b": 1.5, "along a": 14, "along c": "over 50"}, "hole_density_of_states_mass_mₑ": 4.2, "effective_density_of_valence_states_at_300_K_per_cm3": 2.1e+20, "valence_top_at": "zone-boundary point k = (0, 0, 0.5)", "distance_to_the_next_valence_band_of_its_spin_eV": 0.01, "distance_to_the_valence_top_of_the_other_spin_eV": 0.03}, "ground_state": {"method": "r²SCAN", "program": "dft", "energy_above_hull_meV_per_atom": 30, "magnetic_order": "ferrimagnetic"}, "notes_on_the_results": {"notes": ["Those differ slightly, which adds to the error of any difference between the runs, and can by itself fail a check.", "Spin–orbit coupling, which is left out, takes much of r²SCAN's gap, so the real masses may be far from these, and even several times lighter.", "Electrons, whose edge lies at a point near k = (0.5, 0.32, 0): 2.87 mₑ along b, 6.87 along a and 490 along c, with a harmonic mean of 6.06. Their density-of-states mass, that of one band with both spins which would hold as many carriers as all their valleys do, is 4.74 mₑ. At the edge's own wavevector, the next band of its spin lies 0.23 eV higher. Among the states within 0.1 eV of the edge, that vertical distance falls to zero. The other spin's edge lies about 0.12 eV higher.", "Holes, whose edge lies at the zone-boundary point k = (0, 0, 0.5): 1.46 mₑ along b, 13.6 along a and 310 along c, with a harmonic mean of 3.94. Their density-of-states mass, that of one band with both spins which would hold as many carriers as all their valleys do, is 4.16 mₑ. At the edge's own wavevector, the next band of its spin lies 0.03 eV lower. Among the states within 0.1 eV of the edge, that vertical distance falls to about 0.01 eV. The other spin's edge lies about 0.03 eV lower.", "HSE06 puts the valence top at Γ, so the holes' masses may differ from these.", "The gap of these bands, 0.15 eV, is well under HSE06's, 1.81, so their edges may be other states than the real ones, or have other shapes."], "on_the_method": {"known_error": "We have no test on magnets or on bands as narrow as its electrons' and holes', whose masses depend strongly on the functional, and whose real carriers often hop as small polarons."}}, "run_times": {"this_property": ["r²SCAN single point with band energies, 2 runs (20 atoms, 80 k-points, bands at 40 k-points, spin-polarised): 52 s to 2.5 min each on 16 vCPUs.", "r²SCAN single point with band energies, 5 runs (20 atoms, 80 k-points, spin-polarised): from 5.8 min (bands at 251 k-points) to 29 min (bands at 320 k-points) on 16 vCPUs, summing to 86 min.", "BoltzTraP2, band interpolation and Boltzmann transport (20 atoms, 15 bands, 507 irreducible k-points): 6 s on 4 vCPUs (AMD EPYC).", "Together these used 24 vCPU-hours."]}}